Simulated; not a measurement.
{"subject": "a clean grain boundary", "material": "SnO2 (rutile)", "boundary": "(301)[010] symmetric tilt boundary", "method": "Plane-wave PAW DFT in our DFT code, at 0 K, without vibrations or spin–orbit coupling. The cell is a periodic bicrystal of 132 atoms, with two equivalent boundaries about 16 Å apart. r²SCAN relaxed its atoms (to 0.01 eV/Å, from a shaken start in place of the program's test for saddles) and its third vector, with the other two held at r²SCAN's bulk lattice. The boundary's energy is the bicrystal's excess over the perfect crystal, on the same k-points in the plane. The work of separation is the energy to part one boundary into two faces in the same repeat, so it has no plastic work and no larger reconstruction. The faces are as the cut leaves them, and may keep part of the boundary. r²SCAN relaxed the faces on a coarser mesh, and their energy is on the bicrystal's. The values in HSE06 and PBEsol are single points on r²SCAN's structures, scaled evenly to each method's own bulk volume. The bicrystal's mesh has 8 k-points (6 in HSE06), a Gaussian smearing of 0.01 eV is extrapolated to none, and the smooth cutoff's middle is 540 eV in r²SCAN, 510 eV in HSE06 and 510 eV in PBEsol. The search for lower electronic states was on for these energies.", "search": "Potentials only proposed the structures. 2,684 trials, many with annealing, varied the grains' slide and the boundary's number of atoms, in one coincidence cell alone, at the crystal's own composition. Most ran on the learned potential NEP89, and the learned potential PET-MAD ranked the best. The first two searches, which were independent, ended on the same energy. No other form came close on the potential, and r²SCAN relaxed this one. The cut is the weakest that the potential found among 62 flat and wavy ones, with the two weakest compared in r²SCAN.", "lab_check": "Too few measurements could be compared to pass or fail our energies of oxides' boundaries. The mean error of r²SCAN was 0.83 J/m² for 2 loosely measured polycrystals, MgO and Al₂O₃ (45% of their size). Two or three ordered boundaries stood for each.", "our_tests": "These are of samples from all our crystals. Of 62 boundaries searched again, about three times as long and from other seeds, 4 fell by 3 to 5% in energy and no other by over 1%. In 30, grains 1.7 times as thick changed the energy by 1.3% on average (at most 6.5%), and the excess volume by 0.03 Å (10% of its mean). Relaxing 13 again, with no symmetry and the program's own tolerances and test for saddles, left 12 within 0.5%, while one grain of the other transformed. On six, VASP's r²SCAN was within 3% of our DFT code's in the work of separation, and in the energy within 4%, or 0.003 J/m² for a twin of 0.02.", "doubts": ["Its work of separation is an upper bound, as a larger repeat or a further search may find a weaker cut."], "geometry": {"relation": "The upper grain is the lower one turned by 180° about the boundary's normal.", "disorientation_deg": 53, "lower_grain's_directions": {"x": "[010]", "y": "[-103]"}, "r²SCAN_lattice_constants_A": [4.76, 4.76, 3.201], "in_series": ["symmetric tilt about [010], at 127° (the tilt angle, which is 0° on (001))", "twins by 180° about the boundary's normal"]}, "boundary_energy_J_m2": {"r²SCAN": 0.371, "HSE06": 0.358, "PBEsol": 0.314}, "work_of_separation_J_m2": {"r²SCAN": 3.07, "HSE06": 2.78, "PBEsol": 2.74}, "agreement": "The methods agree on the sign of the boundary's energy, and span 15% of r²SCAN's value. The methods agree on the sign of the work of separation, and span 11% of r²SCAN's value.", "r²SCAN_plain_faces": {"about": "r²SCAN relaxed the perfect crystal's slab, 14 Å thick or more and in its smallest repeat, at the flat cut on this plane that the potential found weakest. Where the grains' planes differ, it's the mean of their two slabs. Those faces may be polar, and then lie far above the reconstructed ones that a real crystal would have. The work to those faces is the work of that cleaving less the boundary's energy.", "work_of_cleaving_the_perfect_crystal_J_m2": 3.43, "work_of_separation_to_those_faces_J_m2": 3.06}, "r²SCAN_form": {"about": "A bond joins unlike atoms within 2.58 Å, so any between like atoms go uncounted. An atom is disturbed if its nearest shells, of twelve or more atoms, lie, as a root mean square, over a tenth of the shortest bond from their places in either grain. A hole's radius is the distance from its middle to the nearest nucleus. Counts are for one boundary.", "excess_volume_A3_per_A2": 0.17, "repeat_in_coincidence_cells": 1, "repeat's_area_A2": 51.0, "the_boundary's_plane_is": "a mirror", "disturbed_atoms_per_nm2": 35.3, "net_bonds_missing_per_nm2": 0.0, "bonds_cut_in_separation_per_nm2": 15.7, "shortest_distances_A": {"bicrystal": {"O–O": 2.61, "O–Sn": 2.03, "Sn–Sn": 3.12}, "bulk": {"O–O": 2.61, "O–Sn": 2.06, "Sn–Sn": 3.2}}, "roomiest_hole's_radius_A": {"bicrystal": 2.12, "bulk": 1.9}}, "r²SCAN_sites": {"about": "The 7 most disturbed of the boundary's unlike sites, and then the bulk's.", "columns": ["element", "height_over_the_boundary_A", "in_each_repeat", "bonds", "shortest_bond_A", "mean_bond_A", "voronoi_volume_A3", "bader_charge_e"], "rows": [["O", 0.0, 2, 3, 2.05, 2.1, 14.7, -1.3], ["Sn", 0.0, 2, 6, 2.05, 2.09, 9.4, 2.6], ["O", 0.0, 2, 3, 2.05, 2.08, 14.3, -1.27], ["O", 1.44, 4, 3, 2.07, 2.08, 13.8, -1.31], ["O", 1.55, 4, 3, 2.05, 2.08, 14.3, -1.3], ["Sn", 1.56, 4, 6, 2.03, 2.07, 9.1, 2.59], ["O", 3.02, 4, 3, 2.03, 2.06, 13.7, -1.31], ["Sn", "bulk", null, 6, 2.06, 2.06, 9.0, 2.63], ["O", "bulk", null, 3, 2.06, 2.06, 13.6, -1.31]]}, "band_edges_eV": {"about": "The bicrystal's levels are of its sampled k-points alone, which can miss their extremes by tenths of an eV, and a level within about 0.05 eV of an edge can't be told from it. The grains' edges are the perfect crystal's, aligned by the potentials at the atoms in their middles, and where the grains differ, the edge nearer to midgap is taken, and their offset alone narrows the cell's gap. A level beyond its edge, or a gap wider than the crystal's, comes from that sampling or the thin grains, and means only that no level was found in the gap there.", "r²SCAN": {"gap": 1.83, "the_perfect_crystal's_gap": 1.78, "highest_filled_level_over_the_valence_edge": -0.05, "lowest_empty_level_over_the_conduction_edge": 0.02}, "HSE06": {"gap": 2.97, "the_perfect_crystal's_gap": 2.93, "highest_filled_level_over_the_valence_edge": -0.05, "lowest_empty_level_over_the_conduction_edge": 0.01}, "PBEsol": {"gap": 1.0, "the_perfect_crystal's_gap": 0.92, "highest_filled_level_over_the_valence_edge": -0.05, "lowest_empty_level_over_the_conduction_edge": 0.04}}, "r²SCAN_structure": {"about": "The relaxed bicrystal, in Cartesian Å. One boundary lies at z = 15.80, and the other at about -1.", "cell": [[4.76, 0.0, 0.0], [0.0, 10.717, 0.0], [0.0, -4.981, 31.617]], "atoms": ["O 3.41 3.55 0.01", "O 3.73 8.91 0.01", "O 1.00 5.26 0.12", "O 1.38 10.62 0.12", "Sn 2.34 1.74 0.13", "Sn 0.04 7.10 0.13", "O 3.35 6.44 1.42", "O 3.79 1.08 1.42", "Sn 4.74 9.97 1.47", "Sn 2.40 4.61 1.47", "O 1.42 2.79 1.60", "O 0.96 8.15 1.60", "O 3.33 9.31 2.83", "O 3.81 3.95 2.83", "Sn 4.75 2.12 2.93", "Sn 2.39 7.47 2.93", "O 1.44 5.64 3.00", "O 0.94 0.28 3.00", "O 3.31 1.46 4.24", "O 3.83 6.82 4.24", "Sn 0.00 4.98 4.34", "Sn 2.38 -0.38 4.34", "O 0.94 3.14 4.45", "O 1.44 8.50 4.45", "O 3.32 4.33 5.66", "O 3.82 9.69 5.66", "Sn 0.00 7.85 5.77", "Sn 2.38 2.49 5.77", "O 0.94 6.01 5.87", "O 1.44 0.65 5.87", "O 3.31 7.20 7.08", "O 3.83 1.84 7.08", "Sn 0.00 0.00 7.19", "Sn 2.38 5.36 7.19", "O 1.45 3.52 7.30", "O 0.93 8.88 7.30", "O 3.82 4.71 8.51", "O 3.32 -0.65 8.51", "Sn 4.76 2.87 8.61", "Sn 2.38 8.22 8.61", "O 1.44 6.39 8.72", "O 0.94 1.03 8.72", "O 3.82 7.57 9.92", "O 3.32 2.21 9.92", "Sn 4.76 5.73 10.04", "Sn 2.38 0.38 10.04", "O 1.45 -1.46 10.13", "O 0.93 3.90 10.13", "O 3.32 5.08 11.37", "O 3.82 -0.28 11.37", "Sn 0.01 8.60 11.44", "Sn 2.37 3.24 11.44", "O 1.43 1.41 11.55", "O 0.95 6.77 11.55", "O 3.34 7.93 12.78", "O 3.80 2.57 12.78", "Sn 0.02 0.74 12.91", "Sn 2.36 6.10 12.91", "O 1.41 4.27 12.95", "O 0.97 -1.08 12.95", "Sn 2.42 -1.74 14.24", "Sn 4.72 3.62 14.24", "O 3.76 5.46 14.25", "O 3.38 0.10 14.25", "O 1.35 7.16 14.36", "O 1.03 1.81 14.36", "O 3.53 2.81 15.80", "O 3.61 8.17 15.80", "O 0.91 4.55 15.80", "O 1.47 -0.81 15.80", "Sn 0.02 6.49 15.80", "Sn 2.36 1.13 15.80", "O 1.03 1.81 17.24", "O 1.35 7.16 17.24", "O 3.38 0.10 17.35", "O 3.76 5.46 17.35", "Sn 2.42 -1.74 17.36", "Sn 4.72 3.62 17.36", "O 0.97 -1.08 18.65", "O 1.41 4.27 18.65", "Sn 2.36 6.10 18.70", "Sn 0.02 0.74 18.70", "O 3.35 -2.79 18.83", "O 3.79 2.57 18.83", "O 1.43 1.41 20.06", "O 0.95 6.77 20.06", "Sn 0.01 -2.12 20.16", "Sn 2.37 3.24 20.16", "O 3.33 5.08 20.23", "O 3.81 -0.28 20.23", "O 1.44 -1.46 21.48", "O 0.94 3.90 21.48", "Sn 2.39 0.38 21.57", "Sn 4.75 5.73 21.57", "O 3.82 -3.14 21.68", "O 3.32 2.21 21.68", "O 1.43 6.39 22.90", "O 0.95 1.03 22.90", "Sn 2.38 -2.49 23.00", "Sn 0.00 2.87 23.00", "O 3.32 -0.65 23.10", "O 3.81 4.71 23.10", "O 0.94 -1.84 24.32", "O 1.44 3.52 24.32", "Sn 2.37 5.36 24.42", "Sn 0.01 0.00 24.42", "O 3.32 -3.52 24.52", "O 3.82 1.84 24.52", "O 1.43 0.66 25.76", "O 0.95 6.02 25.76", "Sn 4.75 -2.87 25.83", "Sn 2.39 2.49 25.83", "O 3.33 4.33 25.93", "O 3.81 -1.03 25.93", "O 1.41 -2.19 27.17", "O 0.97 3.17 27.17", "Sn 2.40 -0.37 27.29", "Sn 4.74 4.99 27.29", "O 3.79 -3.90 27.34", "O 3.35 1.46 27.34", "Sn 2.34 -3.24 28.63", "Sn 0.04 2.12 28.63", "O 1.38 5.64 28.64", "O 1.00 0.28 28.64", "O 3.73 3.93 28.75", "O 3.41 -1.43 28.75", "O 1.23 2.92 30.19", "O 1.15 -2.44 30.19", "O 3.85 1.19 30.19", "O 3.29 -4.17 30.19", "Sn 4.74 -0.76 30.19", "Sn 2.40 4.60 30.19"]}, "run_times": ["search for the boundary's low forms, on the learned potential NEP89 (in LAMMPS) and the learned potential PET-MAD, 2 runs: 1,375 to 1,483 s each on 16 vCPUs (AMD EPYC, Intel Xeon).", "r²SCAN relaxation of the bulk, in our DFT code (6 atoms): 7 s on 16 vCPUs (AMD EPYC).", "r²SCAN relaxation of one form of the boundary, with single points of it and of the perfect crystal, in our DFT code (132 atoms): 163 s on 16 vCPUs (Intel Xeon).", "r²SCAN single points of the bicrystal and the perfect crystal, in our DFT code (132 atoms): 328 s on 16 vCPUs (Intel Xeon).", "search for the weakest cut, on the learned potential PET-MAD (132 atoms): 152 s on 16 vCPUs (AMD EPYC).", "r²SCAN relaxation and single point of the cleaved cell, in our DFT code, 3 runs (60 to 132 atoms): 207 to 456 s each on 16 vCPUs (AMD EPYC, Intel Xeon).", "HSE06 relaxation of the bulk, in our DFT code (6 atoms): 44 s on 16 vCPUs (AMD EPYC).", "HSE06 single points of the bicrystal and the perfect crystal, in our DFT code (132 atoms): 77 s on one H100.", "HSE06 single point of the cleaved cell, in our DFT code (132 atoms): 62 s on one H100.", "PBEsol relaxation of the bulk, in our DFT code (6 atoms): 8 s on 16 vCPUs (AMD EPYC).", "PBEsol single points of the bicrystal and the perfect crystal, in our DFT code (132 atoms): 126 s on 16 vCPUs (AMD EPYC).", "PBEsol single point of the cleaved cell, in our DFT code (132 atoms): 372 s on 16 vCPUs (Intel Xeon).", "search for the perfect crystal's weakest flat cut, on the learned potential PET-MAD (60 atoms): 73 s on 8 vCPUs (AMD EPYC)."]}